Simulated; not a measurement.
{"formula": "ZrRhIr2", "space_group": "P4/mmm", "property": "plasma frequency and Fermi velocity", "method": {"name": "r²SCAN", "program": "The DFT code and BoltzTraP2 26.3.1", "known_error": "In our tests on 28 metals, its plasma frequencies missed the measured ones by 13% in the median and were mostly too high, most of all in the magnets Fe and FeSn, at 1.7 and 2.6 times the measured."}, "notes": ["BoltzTraP2 interpolated the bands from 294 irreducible k-points. The sums over the Fermi surface are at 300 K, without spin–orbit coupling. The plasma frequency is Drude's, unscreened. All electrons are taken to have one mean free path λ, which isn't calculated. Correlations that make electrons heavier are left out."], "values": {"plasma_frequency_eV": 6.16, "rms_fermi_velocity_1e5_m_per_s": 5.84, "resistivity_times_mean_free_path_1e-16_ohm_m2": 8.08, "lowest_plasma_frequency_eV": 5.74, "highest_plasma_frequency_eV": 6.36, "resistivity_times_mean_free_path_along_best_axis_1e-16_ohm_m2": 7.61, "resistivity_times_mean_free_path_along_worst_axis_1e-16_ohm_m2": 9.24}, "structure": {"cell": {"a": 3.937, "c": 3.965}, "sites": [["Zr", "1a", 0, 0, 0], ["Rh", "1c", 0.5, 0.5, 0], ["Ir", "2e", 0, 0.5, 0.5]], "relaxed_in": "r²SCAN", "starting_structure": "a calculated one from the Alexandria database"}, "ground_state": {"method": "r²SCAN", "program": "dft", "energy_above_hull_meV_per_atom": 0, "magnetic_order": "none"}, "notes_on_the_results": {"notes": ["The plasma frequency is 6.36 eV in the ab plane and 5.74 along c, with a root mean square of 6.16. On their own k-mesh, these sums have 0.65 states per eV and atom at the Fermi level.", "The resistivity times λ is 7.61 × 10⁻¹⁶ Ω m² in the ab plane and 9.24 along c, with a harmonic mean of 8.08."]}, "run_times": {"this_property": ["r²SCAN single point with band energies, 3 runs (4 atoms, 686 k-points): from 9 s (bands at 120 k-points) to 15 s (bands at 320 k-points) on 4 vCPUs (AMD EPYC), summing to 34 s.", "BoltzTraP2, band interpolation and Boltzmann transport, 2 runs (4 atoms, 7 bands): 14 s (120 irreducible k-points) and 14 s (294 irreducible k-points) on 4 vCPUs (Intel Xeon).", "Together these used 4.1 vCPU-minutes."]}}